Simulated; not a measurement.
{"formula": "Mg2CdTe3", "space_group": "Cc", "property": "Seebeck coefficient against doping and temperature", "of": {"carriers": "electrons"}, "method": {"name": "Boltzmann equation at a constant relaxation time, on r²SCAN's bands with spin–orbit coupling and without rVV10", "program": "The DFT code and BoltzTraP2 26.3.1"}, "notes": ["BoltzTraP2 interpolated the bands from 189 k-points that symmetry leaves distinct, and misses further points near the edges by about 2 meV.", "Each mass is that of one parabolic band with as many electrons and the same conductivity or Seebeck coefficient.", "The values without an axis are for grains of all orientations side by side. In so low a symmetry the axes are the conductivity's principal ones, which are found anew at each doping and temperature.", "While one sign of carrier conducts, the coefficient depends on how the relaxation time changes with energy, and not on its length. The second set of values has scattering in proportion to the density of states, which in doped crystals missed measurements by more, nearly always falling short, and sometimes had the wrong sign.", "Doping only moves the Fermi level in the static crystal's bands, which is crude at 10²¹ per cm³. Phonon drag and polarons are left out, and whether the crystal can be so doped or so heated isn't calculated.", "The remaining notes are on the crystal's structure and ground state.", "The gap in r²SCAN+rVV10 is typically 20 to 30% too narrow, by our tests.", "With spin–orbit coupling a gap in r²SCAN+rVV10 is usually too narrow, so it needn't be nearer the real one than the gap without."], "caution": "Some of these results are doubtful; see the notes after them.", "structure": {"cell": {"a": 7.914, "b": 13.713, "c": 7.921, "beta": 109.45}, "sites": [["Mg", "4a", 0, 0.0831, 0], ["Mg", "4a", 0.0017, 0.2495, 0.5001], ["Cd", "4a", 0.0016, 0.4161, 1.0007], ["Te", "4a", 0.3733, 0.0853, 0.122], ["Te", "4a", 0.3748, 0.2524, 0.6272], ["Te", "4a", 0.3806, 0.4166, 0.1272]], "relaxed_in": "r²SCAN+rVV10", "starting_structure": "a calculated one from the Alexandria database"}, "values": {"net_doping_per_cm3": [1e+18, 1e+19, 1e+20, 1e+21], "seebeck_coefficient_microvolt_per_K": {"300 K": [-275, -108, -28, null], "600 K": [-366, -181, -59, null], "900 K": [-425, -235, -100, null]}, "seebeck_coefficient_with_scattering_by_density_of_states_microvolt_per_K": {"300 K": [-225, -71, -6, null], "600 K": [-310, -129, -13, null], "900 K": [-362, -172, -26, null]}, "seebeck_coefficient_by_axis_microvolt_per_K": {"best conducting": {"300 K": [-276, -109, -30, null], "600 K": [-367, -182, -64, null], "900 K": [-429, -240, -113, null]}, "second": {"300 K": [-275, -108, -28, null], "600 K": [-366, -180, -57, null], "900 K": [-424, -233, -95, null]}, "third": {"300 K": [-275, -108, -28, null], "600 K": [-365, -180, -56, null], "900 K": [-423, -232, -91, null]}}, "conductivity_over_relaxation_time_1e18_per_ohm_m_s": {"300 K": [0.15, 1.4, 10, null], "600 K": [0.14, 1.3, 9.9, null], "900 K": [0.12, 1.2, 9.2, null]}, "conductivity_over_relaxation_time_by_axis_1e18_per_ohm_m_s": {"best conducting": {"300 K": [0.15, 1.5, 11, null], "600 K": [0.14, 1.4, 11, null], "900 K": [0.13, 1.3, 10, null]}, "second": {"300 K": [0.15, 1.4, 10, null], "600 K": [0.13, 1.3, 9.6, null], "900 K": [0.12, 1.2, 8.8, null]}, "third": {"300 K": [0.14, 1.4, 9.8, null], "600 K": [0.13, 1.3, 9.4, null], "900 K": [0.12, 1.2, 8.6, null]}}, "fermi_level_above_the_conduction_band_bottom_eV": {"300 K": [-0.01, 0.08, 0.36, null], "600 K": [-0.09, 0.06, 0.34, null], "900 K": [-0.19, 0.01, 0.31, null]}, "conductivity_mass_in_electron_masses": {"300 K": [0.19, 0.2, 0.27, null], "600 K": [0.21, 0.21, 0.28, null], "900 K": [0.23, 0.23, 0.31, null]}, "seebeck_mass_in_electron_masses": {"300 K": [0.18, 0.18, 0.2, null], "600 K": [0.19, 0.19, 0.22, null], "900 K": [0.2, 0.2, 0.26, null]}, "highest_power_factor_over_relaxation_time_1e10_W_per_m_K2_s": {"300 K": 1.7, "600 K": 4.9, "900 K": 17}, "doping_at_that_power_factor_per_cm3": {"300 K": 7e+18, "600 K": 2e+20, "900 K": 3e+20}, "seebeck_coefficient_at_that_power_factor_microvolt_per_K": {"300 K": -134, "600 K": -54, "900 K": -94}, "with_a_coefficient_of_at_least_100_microvolt_per_K": {"highest_power_factor_over_relaxation_time_1e10_W_per_m_K2_s": {"600 K": 4.5, "900 K": 9.2}, "doping_at_that_power_factor_per_cm3": {"600 K": 2e+19, "900 K": 1e+20}, "seebeck_coefficient_at_that_power_factor_microvolt_per_K": {"600 K": -139, "900 K": -100}}, "gap_of_these_bands_eV": 2.19}, "ground_state": {"method": "r²SCAN+rVV10", "program": "dft", "energy_above_hull_meV_per_atom": 2, "magnetic_order": "none"}, "notes_on_the_results": {"notes": ["The bands have a gap of 2.19 eV, against a gap of 2.45 eV without spin–orbit coupling.", "Within 0.3 eV of their bottom, the conduction bands have minima at Γ (one valley).", "A null Seebeck coefficient at one doping is where the Fermi level would lie over 0.5 eV beyond the gap, which wasn't calculated.", "The highest power factor is sought among the dopings of 10¹⁷ to 10²¹ per cm³ that give the coefficient the carriers' own sign, and leave the Fermi level within 0.5 eV of the gap. At 600 and 900 K it is still rising at one of those limits. At 600 and 900 K its coefficient is under 100 μV/K in size, so the carriers' own conduction of heat would leave a poor thermoelectric."], "on_the_method": {"known_error": "In our only tests with gaps over 1 eV in r²SCAN, on three oxides and TiCoSb, whose gaps reach 2.2 eV, it fell short of all 14 measured coefficients, typically by a third."}}, "run_times": {"this_property": ["r²SCAN single point, 2 runs (12 atoms): 36 s (3×3×3 k-mesh) and 56 s (96 k-points) on 4 vCPUs (Intel Xeon Platinum 8488C).", "r²SCAN single point with band energies, 2 runs (12 atoms, 3×3×3 k-mesh): 12 s (bands at 5 k-points) and 37 s (bands at 80 k-points) on 4 vCPUs (AMD EPYC 9R45).", "r²SCAN+SOC single point with band energies, 4 runs (12 atoms, 3×3×3 k-mesh): from 21 s (bands at 5 k-points) to 2.2 min (bands at 119 k-points) on 16 vCPUs (AMD EPYC), summing to 4.3 min.", "BoltzTraP2, band interpolation and Boltzmann transport (12 atoms, 22 bands, 189 irreducible k-points): 19 s on 4 vCPUs (AMD EPYC).", "BoltzTraP2, band interpolation and search for valleys (12 atoms, 22 bands, 189 irreducible k-points): 9 s on 4 vCPUs (AMD EPYC).", "Together these used 80 vCPU-minutes."]}}